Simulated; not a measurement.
{"formula": "Na2Cd3O4", "space_group": "C2/m", "property": "electric field gradients and quadrupole couplings", "method": {"name": "r²SCAN", "program": "dft", "known_error": "In our tests on 74 crystals, 83 quadrupole couplings of various elements lay typically 10% from the measured ones, and within 25% four times in five, though small ones can be far off."}, "notes": ["The gradients are for atoms at rest. Vzz is the tensor's principal value of largest size. A coupling is the size of eQVzz/h, for the isotope's tabulated quadrupole moment Q (Stone, IAEA, INDC(NDS)-0833, 2021). A site's number counts its element's sites in the structure's order.", "The remaining notes are on the crystal's structure and ground state.", "The gap of an oxide of Zn, Cd, In or tetravalent Sn in r²SCAN is often half the real one."], "structure": {"cell": {"a": 11.142, "b": 3.317, "c": 8.317, "beta": 122.06}, "sites": [["Na", "4i", 0.3741, 0, 0.6176], ["Cd", "2a", 0, 0, 0], ["Cd", "4i", 0.2008, 0, 0.8116], ["O", "4i", 0.2228, 0, 0.2934], ["O", "4i", 0.4086, 0, 0.1136]], "relaxed_in": "r²SCAN", "starting_structure": "a calculated one from the Alexandria database"}, "values": {"sites": {"Na": {"Vzz_1e21_V_per_m2": -1.8, "asymmetry": 0.03, "Vzz_axis": "towards a neighbouring O", "isotope": "23Na", "quadrupole_coupling_size_MHz": 4.54, "highest_NQR_line_MHz": 2.27}, "Cd1": {"Vzz_1e21_V_per_m2": -2.11, "asymmetry": 0.57}, "Cd2": {"Vzz_1e21_V_per_m2": 14.4, "asymmetry": 0.22}, "O1": {"Vzz_1e21_V_per_m2": -1.82, "asymmetry": 0.58, "isotope": "17O", "quadrupole_coupling_size_MHz": 1.13, "highest_NQR_line_MHz": 0.319}, "O2": {"Vzz_1e21_V_per_m2": -3.79, "asymmetry": 0.16, "isotope": "17O", "quadrupole_coupling_size_MHz": 2.34, "highest_NQR_line_MHz": 0.699}}}, "ground_state": {"method": "r²SCAN", "program": "dft", "energy_above_hull_meV_per_atom": 22, "magnetic_order": "none"}, "run_times": {"this_property": ["r²SCAN single point with electric field gradients (9 atoms, 300 k-points): 30 s on 4 vCPUs (Intel Xeon)."]}}